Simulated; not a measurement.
{"formula": "LaFe3(BO3)4", "space_group": "R32", "property": "band gap", "method": {"name": "HSE06, without phonons or spin–orbit coupling", "program": "dft", "known_error": "In our tests on 44 magnetic insulators of 3d metals, HSE06 missed the measured gap, mostly an edge of absorption, by 0.7 eV on average, and was usually too wide."}, "notes": ["Whether the gap is direct is judged in the zone of the magnetic cell, which is twice as large as the crystal's primitive cell and folds its bands.", "Excitations within a partly filled d shell can absorb light far below this gap.", "The remaining notes are on the crystal's structure and ground state.", "r²SCAN+U can choose the wrong magnetic order, or give one to a crystal that really has none."], "values": {"band_gap_eV": 3.69, "gap_type": "indirect, but nearly direct", "least_direct_gap_eV": 3.71, "sizes_of_the_largest_moments_within_atomic_spheres_μB": {"Fe": 4.07}}, "structure": {"cell": {"a": 9.643, "c": 7.685}, "sites": [["La", "3a", 0, 0, 0], ["Fe", "9d", 0.5506, 0, 0], ["B", "3b", 0, 0, 0.5], ["B", "9e", 0.4458, 0, 0.5], ["O", "9e", 0.5892, 0, 0.5], ["O", "9e", 0.8565, 0, 0.5], ["O", "18f", 0.0259, 0.2163, 0.1878]], "relaxed_in": "r²SCAN+U (U = 2.5 eV on Fe)", "starting_structure": "a measured one from the Crystallography Open Database"}, "ground_state": {"method": "r²SCAN+U", "program": "dft", "energy_above_hull_meV_per_atom": 15, "band_gap_eV": 2.61, "magnetic_order": "antiferromagnetic"}, "run_times": {"this_property": ["HSE06 single point with band energies (40 atoms, 3×3×3 k-mesh, bands at 2 k-points, spin-polarised): 3.5 min on 16 vCPUs (AMD EPYC)."]}}